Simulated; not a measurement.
{"material": "Hf0.5Zr0.5O2 with Ge on 6.25% of the cation sites, as a (001) film at -3% biaxial strain", "series": ["Hf0.5Zr0.5O2 with 2 X on cation sites, in a cell of 32 formula units, as a (001) film at -3% strain: the element X changes", "Hf0.5Zr0.5O2 with 2 Ge on cation sites, in a cell of 32 formula units, as a (001) film: the strain changes", "Fluorite oxides with 2 Ge on cation sites, in a cell of 32 formula units, as a (001) film at -3% strain: the host changes"], "method": "Plane-wave PAW DFT in our DFT code, with static nuclei, in a neutral periodic cell of 32 formula units, Hf15Zr15Ge2O64. Structures were searched with the learned potential PET-MAD, which also proposed the steps, and relaxed on r²SCAN+rVV10's forces at the k-point (¼, ¼, ¼). Values in r²SCAN, PBEsol and LDA are each relaxed again in that functional, on its own lattice, and HSE06's are single points on the r²SCAN+rVV10 structures. Energies, gaps and charges are taken on four k-points that include Γ, after a search for lower electronic states, which also tries spin in the main method, and in the others if the gap is narrow. A gap is between the last filled and the first empty level there, a defect's included. The smooth cutoff is centred at 570 eV, or 510 eV in HSE06. The film is a bulk cell with no surfaces, whose plane is held at this strain from the same composition's stress-free polar phase (positive is tensile). It can stretch and shear out of that plane. The polar phase's long axis is a, its polar and spacer layers alternate along b, and its polar axis is c. Space groups are those of the pure oxides. The starting state was tested for a plateau by relaxing its atoms further, towards 0.001 eV/Å, and then its cell if they moved, and any fall of over 0.5 meV per formula unit was kept. The reversed states and any minimum on a route weren't tested so. The cations are in one fixed quasi-random arrangement. Coordinations are Hoppe's effective ones, with their weighted bond lengths. The dopants' and vacancies' sites aren't searched again in the reversed state, so it can differ in energy. Uniform reversal is a climbing elastic band on which the rows of anions along c are held in step, as is the ions' net shift along a and b. The atoms are otherwise free. A barrier is its top over the starting state. That top wasn't tested for a second unstable direction, so a lower way may lie beside it. The polarisation is half the charge that a reversal moves along c, by Berry phases. Those phases, and the images' and the reversed state's energies, are at (¼, ¼, ¼). The steepest slope is the field along c at which the band's own path would run downhill throughout. Nothing is relaxed in a field, so it only estimates the intrinsic coercive field. Real films switch by nuclei and moving walls, at lower fields. The free path holds no atoms, and its barrier depends on the cell's size. It was searched with PET-MAD, on which its way between the saddles rests. The other methods have only the saddle that is highest in the main one.", "known_errors": ["The checks against measurements give mean differences, for r²SCAN+rVV10 unless another method is named. Our marks were set beforehand. A value's is in brackets, and changes between compositions or stresses have to be within 50% of their size, with 80% going the right way.", "The polarisation by the tetragonal route, against spontaneous ones inferred from Y-doped HfO2 films: 12% off on 3 values (mark 20%). This met our marks.", "That polarisation, against √3 times the remanent one of (111) HfO2 films with Ce, Y or Zr: 2.1 times as large on 5 values (mark 20%); the changes are 46% off; 2 of 2 go the right way. This missed our marks. A remanent value counts only the part of a film that is polar and switches.", "The steepest slope of a uniform reversal's energy against its polarisation, on the route where it's least, against the coercive fields along c of (111) HfO2 films with Ce, Y or Zr: 7.7 times as large on 5 values (mark 50%). This missed our marks. Films switch by nuclei and moving walls.", "Barriers have no measured values. Other dopants weren't checked, nor the effects of vacancies or strain.", "VASP's r²SCAN+rVV10 differs by 4% on 22 barriers (of 74 meV per formula unit on average).", "In undoped crystals, on 24 barriers (of 106 meV per formula unit on average), the differences from the RPA are 5% for r²SCAN+rVV10, 7% for r²SCAN, 5% for PBEsol, 9% for LDA and 12% for HSE06.", "The free path is searched twice, the second time harder, and the lower sound one is kept. ", "Our DFT code warns that the Berry phases' mesh is coarse, but 2×2×4 k-points changed 15 polarisations by 0.3% at most.", "Another quasi-random arrangement of the dopants changed 48 uniform barriers by 11% on average, and 37 meV per formula unit at most."], "doubts": ["Some of these results are doubtful; see the notes after them."], "starting_state": {"r²SCAN+rVV10": {"a_b_c_A": [5.119, 4.867, 5.162], "angles_deg": [91.0, 90.0, 90.0], "volume_per_cation_site_A3": 32.15, "by_element": {"Ge": {"coordination": 4.8, "bond_A": 1.856, "bader_charge_e": 2.5}, "Hf": {"coordination": 6.8, "bond_A": 2.108, "bader_charge_e": 2.72}, "Zr": {"coordination": 6.7, "bond_A": 2.122, "bader_charge_e": 2.69}, "O": {"coordination": 3.2, "bond_A": 2.089, "bader_charge_e": -1.34}}, "mean_anion_shifts_from_fluorite_A": {"tetragonal_along_a": 0.337, "polar_along_c": 0.284, "antipolar_along_c": 0.343}, "mean_stress_in_the_plane_GPa": -13.3}, "gap_eV": {"r²SCAN+rVV10": 4.23, "HSE06": 5.37}}, "uniform_reversal": {"by the tetragonal structure": {"motion": "The threefold oxygens go back through their fluorite sites, and the same layers end polar.", "barrier_meV_per_formula_unit": {"r²SCAN+rVV10": 73.5, "r²SCAN": 71.7, "PBEsol": 64.5, "LDA": 63.8, "HSE06": 67.0}, "polarisation_uC_per_cm2": {"r²SCAN+rVV10": 57.4, "r²SCAN": 55.7, "PBEsol": 57.9, "LDA": 59.8}, "steepest_slope_as_a_field_there_and_back_MV_per_cm": {"r²SCAN+rVV10": [14.7, 14.7], "r²SCAN": [14.0, 14.2], "PBEsol": [13.4, 13.6], "LDA": [13.5, 13.8]}, "reversed_state's_energy_meV_per_formula_unit": {"r²SCAN+rVV10": 12.0, "r²SCAN": 11.8, "PBEsol": 9.4, "LDA": 9.5}, "r²SCAN+rVV10": {"band": "It began as a straight one by the undistorted tetragonal structure, since a band by way of the relaxed tetragonal minimum was higher.", "anions'_mean_travel_against_the_cations_A": 0.57, "effective_charge_of_an_anion_over_that_travel_e": -2.02, "images": {"charge_switched_uC_per_cm2": [0.0, 4.1, 9.7, 19.1, 31.8, 43.5, 57.8, 70.0, 82.6, 93.3, 102.1, 109.7, 114.8], "energy_meV_per_formula_unit": [0.0, 9.6, 25.3, 50.6, 64.4, 57.9, 54.0, 65.4, 73.8, 63.8, 40.2, 20.3, 12.0], "largest_force_left_eV_per_A": 0.04}}, "top": {"r²SCAN+rVV10": {"a_b_c_A": [5.119, 4.867, 5.139], "angles_deg": [89.7, 89.4, 90.0], "volume_per_cation_site_A3": 32.01, "by_element": {"Ge": {"coordination": 5.0, "bond_A": 1.886, "bader_charge_e": 2.52}, "Hf": {"coordination": 6.5, "bond_A": 2.104, "bader_charge_e": 2.73}, "Zr": {"coordination": 6.4, "bond_A": 2.109, "bader_charge_e": 2.69}, "O": {"coordination": 3.1, "bond_A": 2.086, "bader_charge_e": -1.35}}, "mean_anion_shifts_from_fluorite_A": {"tetragonal_along_a": 0.297, "polar_along_c": -0.116, "antipolar_along_c": -0.102}, "mean_stress_in_the_plane_GPa": -15.6}, "gap_eV": {"r²SCAN+rVV10": 4.45, "HSE06": 5.6}}}, "with the layers changing roles": {"motion": "The spacer layers turn polar as the polar ones turn into spacers. Halfway is the Pbcn structure, or the tetragonal one where the antipolar shift vanishes.", "barrier_meV_per_formula_unit": {"r²SCAN+rVV10": 63.2, "r²SCAN": 62.0, "PBEsol": 55.8, "LDA": 50.6, "HSE06": 58.2}, "polarisation_uC_per_cm2": {"r²SCAN+rVV10": 57.0, "r²SCAN": 55.5, "PBEsol": 57.5, "LDA": 58.8}, "steepest_slope_as_a_field_there_and_back_MV_per_cm": {"r²SCAN+rVV10": [14.3, 13.6], "r²SCAN": [13.3, 12.9], "PBEsol": [12.7, 12.5], "LDA": [12.9, 12.2]}, "reversed_state's_energy_meV_per_formula_unit": {"r²SCAN+rVV10": 2.0, "r²SCAN": 2.0, "PBEsol": 1.5, "LDA": 1.7}, "antipolar_shift_near_halfway_A": {"r²SCAN+rVV10": 0.04, "r²SCAN": 0.04, "PBEsol": 0.04, "LDA": 0.03}, "r²SCAN+rVV10": {"anions'_mean_travel_against_the_cations_A": 0.567, "effective_charge_of_an_anion_over_that_travel_e": -2.02, "images": {"charge_switched_uC_per_cm2": [0.0, 4.9, 12.5, 22.2, 31.7, 43.3, 56.5, 70.3, 81.9, 91.6, 101.6, 109.2, 114.0], "energy_meV_per_formula_unit": [0.0, 12.1, 32.9, 55.3, 63.0, 57.0, 51.2, 57.2, 63.2, 55.7, 32.8, 12.6, 2.0], "largest_force_left_eV_per_A": 0.03}}, "top": {"r²SCAN+rVV10": {"a_b_c_A": [5.119, 4.867, 5.138], "angles_deg": [90.6, 89.8, 90.0], "volume_per_cation_site_A3": 32.01, "by_element": {"Ge": {"coordination": 5.8, "bond_A": 1.915, "bader_charge_e": 2.54}, "Hf": {"coordination": 6.3, "bond_A": 2.095, "bader_charge_e": 2.72}, "Zr": {"coordination": 6.5, "bond_A": 2.118, "bader_charge_e": 2.69}, "O": {"coordination": 3.2, "bond_A": 2.088, "bader_charge_e": -1.35}}, "mean_anion_shifts_from_fluorite_A": {"tetragonal_along_a": 0.296, "polar_along_c": -0.113, "antipolar_along_c": 0.115}, "mean_stress_in_the_plane_GPa": -15.5}, "gap_eV": {"r²SCAN+rVV10": 4.27, "HSE06": 5.42}}}, "across the cation planes": {"motion": "The threefold oxygens go on through a plane of cations, by the Pbcm structure. That moves charge the opposite way to the other two routes.", "barrier_meV_per_formula_unit": {"r²SCAN+rVV10": 116.0, "r²SCAN": 129.4, "PBEsol": 112.6, "LDA": 107.5, "HSE06": 140.3}, "polarisation_uC_per_cm2": {"r²SCAN+rVV10": 72.3, "r²SCAN": 73.2, "PBEsol": 72.0, "LDA": 72.8}, "steepest_slope_as_a_field_there_and_back_MV_per_cm": {"r²SCAN+rVV10": [16.2, 12.7], "r²SCAN": [17.6, 13.9], "PBEsol": [12.5, 12.7], "LDA": [13.2, 13.3]}, "reversed_state's_energy_meV_per_formula_unit": {"r²SCAN+rVV10": 4.5, "r²SCAN": 3.4, "PBEsol": 1.5, "LDA": 1.4}, "r²SCAN+rVV10": {"anions'_mean_travel_against_the_cations_A": 0.731, "effective_charge_of_an_anion_over_that_travel_e": -1.98, "images": {"charge_switched_uC_per_cm2": [0.0, 9.4, 20.8, 34.5, 51.6, 73.4, 93.5, 110.8, 125.7, 137.0, 144.5], "energy_meV_per_formula_unit": [0.0, 20.8, 43.1, 71.5, 107.2, 116.0, 108.7, 75.8, 41.9, 13.5, 4.5], "largest_force_left_eV_per_A": 0.06}}, "top": {"r²SCAN+rVV10": {"a_b_c_A": [5.119, 4.867, 5.12], "angles_deg": [90.2, 89.7, 90.0], "volume_per_cation_site_A3": 31.9, "by_element": {"Ge": {"coordination": 5.2, "bond_A": 1.905, "bader_charge_e": 2.5}, "Hf": {"coordination": 6.3, "bond_A": 2.106, "bader_charge_e": 2.71}, "Zr": {"coordination": 6.3, "bond_A": 2.121, "bader_charge_e": 2.67}, "O": {"coordination": 3.1, "bond_A": 2.085, "bader_charge_e": -1.34}}, "mean_anion_shifts_from_fluorite_A": {"tetragonal_along_a": 0.376, "polar_along_c": 0.648, "antipolar_along_c": 0.652}, "mean_stress_in_the_plane_GPa": -7.5}, "gap_eV": {"r²SCAN+rVV10": 4.1, "HSE06": 5.28}}}}, "easiest_uniform_route": {"r²SCAN+rVV10": "with the layers changing roles", "r²SCAN": "with the layers changing roles", "PBEsol": "with the layers changing roles", "LDA": "with the layers changing roles", "HSE06": "with the layers changing roles"}, "lowest_free_path_found": {"search": "PET-MAD relaxed 14 paths, towards 3 reversed states. The one that was kept, by its r²SCAN+rVV10 top, began as the route with the layers changing roles, taken as a moving front. It has 2 high summits in PET-MAD, of which r²SCAN+rVV10 refined 1.", "barrier_meV_per_formula_unit": {"r²SCAN+rVV10": 22.2, "r²SCAN": 21.0, "PBEsol": 18.9, "LDA": 14.2, "HSE06": 15.4}, "PET-MAD": {"deepest_well_on_the_way_under_both_polar_states_meV_per_formula_unit": 14}, "r²SCAN+rVV10": {"barrier_eV_per_cell": 0.71, "barrier_over_the_lowest_uniform_one": 0.35, "rows_of_oxygen_at_the_top": {"under a fifth of the way": 1, "on their way": 7, "over four fifths of the way": 8}}, "top": {"r²SCAN+rVV10": {"a_b_c_A": [5.119, 4.867, 5.162], "angles_deg": [90.5, 89.6, 90.0], "volume_per_cation_site_A3": 32.15, "by_element": {"Ge": {"coordination": 4.9, "bond_A": 1.842, "bader_charge_e": 2.54}, "Hf": {"coordination": 6.6, "bond_A": 2.104, "bader_charge_e": 2.73}, "Zr": {"coordination": 6.6, "bond_A": 2.118, "bader_charge_e": 2.69}, "O": {"coordination": 3.2, "bond_A": 2.084, "bader_charge_e": -1.35}}, "mean_anion_shifts_from_fluorite_A": {"tetragonal_along_a": 0.307, "polar_along_c": -0.149, "antipolar_along_c": 0.141}, "mean_stress_in_the_plane_GPa": -14.4}, "gap_eV": {"r²SCAN+rVV10": 4.41, "HSE06": 5.58}}}, "changes": {"from": "Hf0.5Zr0.5O2 with Ge on 6.25% of the cation sites, as a (001) film at 0% biaxial strain", "the barrier to uniform reversal by the tetragonal structure, in meV per formula unit": {"r²SCAN+rVV10": 38.9, "r²SCAN": 39.6, "PBEsol": 29.0, "LDA": 27.2, "HSE06": 37.2, "methods_agree_on_the_sign": "yes"}, "the barrier to uniform reversal with the layers changing roles, in meV per formula unit": {"r²SCAN+rVV10": 31.4, "PBEsol": 23.8, "LDA": 18.8, "HSE06": 28.4, "methods_agree_on_the_sign": "yes among these, but there is no value in r²SCAN", "note": "The other case's record lists a doubt on this."}, "the barrier to uniform reversal across the cation planes, in meV per formula unit": {"r²SCAN+rVV10": -48.8, "r²SCAN": -56.4, "PBEsol": -50.3, "LDA": -45.1, "HSE06": -63.0, "methods_agree_on_the_sign": "yes"}, "the barrier on the lowest free path found, in meV per formula unit": {"r²SCAN+rVV10": 2.7, "r²SCAN": 3.2, "PBEsol": -1.5, "LDA": -5.0, "HSE06": -0.3, "methods_agree_on_the_sign": "no"}, "the polarisation that reverses by the tetragonal structure, in μC/cm²": {"r²SCAN+rVV10": 12.6, "r²SCAN": 13.7, "PBEsol": 11.9, "LDA": 10.7, "methods_agree_on_the_sign": "yes"}, "the polarisation that reverses across the cation planes, in μC/cm²": {"r²SCAN+rVV10": -4.8, "r²SCAN": -6.0, "PBEsol": -4.1, "LDA": -2.3, "methods_agree_on_the_sign": "yes"}}, "r²SCAN+rVV10_structure_at_the_top_with_the_layers_changing_roles": {"cell_A": [[10.239, 0.0, 0.0], [0.0, 9.734, 0.0], [0.045, -0.11, 10.276]], "fractional_positions": {"Ge": "0.0263 0.0046 0.0184; 0.2205 0.5051 0.2753", "Hf": "0.0109 0.9946 0.5303; 0.9888 0.2606 0.7788; 0.0095 0.4965 0.5248; 0.9858 0.7555 0.2727; 0.2641 0.2570 0.5237; 0.2614 0.7493 0.5237; 0.4995 0.2545 0.2786; 0.4929 0.2593 0.7780; 0.5055 0.5033 0.0287; 0.5113 0.4936 0.5261; 0.4939 0.7458 0.2744; 0.7421 0.0053 0.7752; 0.7490 0.2502 0.0223; 0.7622 0.2538 0.5251; 0.7478 0.7570 0.0258", "Zr": "0.9919 0.2419 0.2665; 0.0089 0.4986 0.0272; 0.9907 0.7666 0.7857; 0.2365 0.9939 0.2791; 0.2475 0.0041 0.7722; 0.2587 0.2672 0.0358; 0.2428 0.4989 0.7736; 0.2559 0.7559 0.0235; 0.5003 0.0024 0.0267; 0.5046 0.9977 0.5231; 0.4962 0.7556 0.7734; 0.7420 0.9935 0.2753; 0.7498 0.4974 0.2719; 0.7447 0.5022 0.7764; 0.7595 0.7570 0.5283", "O": "0.1559 0.1142 0.1217; 0.0894 0.1094 0.3770; 0.1653 0.1051 0.6178; 0.0786 0.1111 0.8771; 0.1059 0.3757 0.1603; 0.1628 0.3750 0.3985; 0.1086 0.3618 0.6516; 0.1416 0.3700 0.9051; 0.1643 0.6157 0.1361; 0.0819 0.5998 0.3623; 0.1649 0.6018 0.6157; 0.0934 0.6210 0.8820; 0.0873 0.8789 0.1469; 0.1401 0.8581 0.4028; 0.1111 0.8622 0.6557; 0.1439 0.8822 0.9101; 0.4083 0.1550 0.1286; 0.3447 0.1259 0.3838; 0.4092 0.1355 0.6386; 0.3364 0.1466 0.8836; 0.3457 0.4084 0.1656; 0.4101 0.3649 0.4126; 0.3603 0.3842 0.6500; 0.3925 0.3905 0.9000; 0.4138 0.6560 0.1185; 0.3308 0.6178 0.3696; 0.4101 0.6363 0.6296; 0.3410 0.6417 0.8783; 0.3472 0.8958 0.1441; 0.3911 0.8699 0.3981; 0.3579 0.8816 0.6459; 0.3944 0.8884 0.8938; 0.6562 0.1155 0.1346; 0.5921 0.1120 0.3825; 0.6604 0.1143 0.6290; 0.5890 0.1187 0.8840; 0.6021 0.3694 0.1463; 0.6551 0.3655 0.3959; 0.6101 0.3669 0.6493; 0.6419 0.3722 0.8989; 0.6556 0.6154 0.1348; 0.5886 0.6073 0.3794; 0.6591 0.6164 0.6332; 0.5930 0.6188 0.8862; 0.5955 0.8695 0.1468; 0.6420 0.8622 0.3972; 0.6084 0.8709 0.6477; 0.6458 0.8738 0.8971; 0.9124 0.1130 0.1164; 0.8414 0.1360 0.3798; 0.9138 0.1413 0.6309; 0.8304 0.1581 0.8679; 0.8557 0.3667 0.1464; 0.9045 0.3781 0.3955; 0.8592 0.3891 0.6453; 0.8920 0.3981 0.8967; 0.9018 0.6246 0.1355; 0.8412 0.6358 0.3857; 0.9158 0.6435 0.6322; 0.8395 0.6542 0.8778; 0.8408 0.8619 0.1603; 0.8938 0.8858 0.3993; 0.8598 0.8902 0.6506; 0.9007 0.9069 0.9140"}}, "notes_on_the_results": {"doubts": ["On the free path HSE06 has only a point at the r²SCAN+rVV10 top, and is much lower there. Its own top may lie elsewhere on that path and be higher."]}, "run_times": ["tighter r²SCAN+rVV10 relaxations of the phases in our DFT code, 6 runs (96 atoms): 57 to 131 s each on 8 vCPUs (AMD EPYC, Intel Xeon).", "one route's r²SCAN+rVV10 relaxations and elastic bands in our DFT code, with starts and steps from PET-MAD, 4 runs (96 atoms): 805 to 2,827 s each on 8 vCPUs (AMD EPYC, Intel Xeon).", "a search for paths with PET-MAD, and its r²SCAN+rVV10 saddles in our DFT code, 2 runs (96 atoms): 1,265 to 4,108 s each on 16 vCPUs (Intel Xeon).", "r²SCAN+rVV10 single points in our DFT code, with a search for lower electronic states and Bader charges (96 atoms): 2,045 s on 8 vCPUs (Intel Xeon).", "the phases, bands and saddle relaxed again in r²SCAN, in our DFT code, with steps from PET-MAD (96 atoms): 1,707 s on 8 vCPUs (Intel Xeon).", "tighter r²SCAN relaxations of the phases in our DFT code (96 atoms): 248 s on 8 vCPUs (Intel Xeon).", "r²SCAN single points in our DFT code, with a search for lower electronic states (96 atoms): 2,516 s on 8 vCPUs (Intel Xeon).", "the phases, bands and saddle relaxed again in PBEsol, in our DFT code, with steps from PET-MAD (96 atoms): 4,153 s on 8 vCPUs (Intel Xeon).", "tighter PBEsol relaxations of the phases in our DFT code (96 atoms): 175 s on 8 vCPUs (AMD EPYC).", "PBEsol single points in our DFT code, with a search for lower electronic states (96 atoms): 188 s on 8 vCPUs (Intel Xeon).", "the phases, bands and saddle relaxed again in LDA, in our DFT code, with steps from PET-MAD (96 atoms): 1,652 s on 8 vCPUs (Intel Xeon).", "tighter LDA relaxations of the phases in our DFT code (96 atoms): 169 s on 8 vCPUs (Intel Xeon).", "LDA single points in our DFT code, with a search for lower electronic states (96 atoms): 183 s on 8 vCPUs (AMD EPYC).", "HSE06 single points in our DFT code, with a search for lower electronic states (96 atoms): 6,443 s on 16 vCPUs (Intel Xeon).", "r²SCAN+rVV10 single points in our DFT code, with a search for lower electronic states and Berry phases (96 atoms): 1,760 s on 8 vCPUs (Intel Xeon).", "r²SCAN single points in our DFT code, with a search for lower electronic states and Berry phases (96 atoms): 2,581 s on 8 vCPUs (Intel Xeon).", "PBEsol single points in our DFT code, with a search for lower electronic states and Berry phases (96 atoms): 537 s on 8 vCPUs (Intel Xeon).", "LDA single points in our DFT code, with a search for lower electronic states and Berry phases (96 atoms): 1,543 s on 8 vCPUs (Intel Xeon)."]}